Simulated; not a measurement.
{"formula": "Hf2ZnP", "space_group": "P2_1/m", "property": "Bader charges", "method": {"name": "r²SCAN, with Bader's analysis of the density", "program": "our DFT code", "known_error": "In our tests on over 100 crystals, our DFT code's and VASP's mean charges of an element differed by 0.01 e in the median, and by about 0.3 e at most, in perchlorates, where our DFT code's match a calculation with all the electrons."}, "notes": ["A Bader charge is not an oxidation state: in a salt it's usually smaller, and in an alloy it also counts how the atoms share the space.", "Our own script averages the atoms' charges, and gives any maximum of the density on a bond between two like atoms of a non-metal or metalloid to those atoms.", "Electrons between the atoms, as in an electride, count as an atom's unless the density has a maximum there.", "The values leave out spin–orbit coupling."], "structure": {"cell": {"a": 5.272, "b": 3.636, "c": 7.502, "beta": 110.19}, "sites": [["Hf", "2e", 0.2035, 0.25, 0.4184], ["Hf", "2e", 0.7318, 0.25, 0.9357], ["Zn", "2e", 0.6217, 0.25, 0.2909], ["P", "2e", 0.1338, 0.25, 0.792]], "relaxed_in": "r²SCAN", "starting_structure": "a calculated one from the Alexandria database"}, "values": {"mean_charges_e": {"Hf": 1.39, "Zn": -1.0, "P": -1.78}, "mean_basin_volumes_Å3": {"Hf": 15.0, "Zn": 17.3, "P": 20.1}}, "ground_state": {"method": "r²SCAN", "program": "our DFT code", "energy_above_hull_meV_per_atom": 61, "magnetic_order": "none"}, "run_times": {"this_property": ["Our DFT code, r²SCAN single point with Bader charges (8 atoms, 630 k-points): 19 s on 16 vCPUs (AMD EPYC)."]}}